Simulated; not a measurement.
{"formula": "Zr2TiPd3", "space_group": "Imma", "property": "relaxed structure and formation energy", "method": {"name": "r²SCAN", "program": "dft", "known_error": "On alloys and other crystals with few anions or none in our tests, it missed measured formation enthalpies by 0.05 eV per atom and volumes by 1.5% on average. Its competing phases and elements may have used any of our builds. Put on one zero, their energies agreed within 0.13 meV per atom in nine of ten, but about one magnetic run in fifty ended in another state."}, "notes": ["A learned potential took the relaxation's first steps, and DFT finished it. No distortion of lower symmetry was looked for, except any that an order of spins or orbitals brings, so the crystal may be unstable against one.", "The hull is built from a list of measured and predicted phases of these elements, in the same method. Most of those were relaxed by a learned potential and then loosely by DFT, which in a few left the potential's cell as it was.", "In our tests the cohesive energies of 22 transition metals missed by 0.4 eV per atom on average, and a compound carries its elements' errors in proportion.", "The states at the Fermi level are averaged over about 0.1 eV.", "A label such as Zr1 counts that element's sites, in the structure's order.", "The formation energy is relative to ω-Zr (lower in r²SCAN than its usual form), ω-Ti (lower in r²SCAN than its usual form) and fcc Pd (ferromagnetic in r²SCAN, unlike the real metal; the moments lower that metal by about 10 meV per Pd atom).", "Our list of phases has no other structure of this formula, so none was compared."], "caution": "Some of these results are doubtful; see the notes after them.", "structure": {"cell": {"a": 4.49, "b": 7.09, "c": 13.156}, "sites": [["Zr", "4e", 0, 0.25, 0.1786], ["Zr", "4e", 0, 0.25, 0.4801], ["Ti", "4e", 0, 0.25, 0.8408], ["Pd", "4a", 0, 0, 0], ["Pd", "8h", 0, 0.0473, 0.6698]], "relaxed_in": "r²SCAN", "before_relaxation": {"source": "a calculated one from the Alexandria database", "space_group": "Imma", "cell": {"a": 4.52, "b": 7.126, "c": 13.212}, "sites": [["Zr", "4e", 0, 0.25, 0.1791], ["Zr", "4e", 0, 0.25, 0.4796], ["Ti", "4e", 0, 0.25, 0.8414], ["Pd", "4a", 0, 0, 0], ["Pd", "8h", 0, 0.0464, 0.6697]]}}, "values": {"formation_energy_eV_per_atom": -0.575, "energy_above_hull_meV_per_atom": 81, "cohesive_energy_eV_per_atom": 5.3, "band_gap_eV": 0.0, "states_at_fermi_level_per_eV_per_atom": 0.8, "unenhanced_sommerfeld_coefficient_mJ_per_K2_per_mol_of_atoms": 1.89, "density_g_per_cm3": 8.72, "volume_Å3_per_atom": 17.45, "magnetic_order": "antiferromagnetic", "kind_of_order_is_decided_in_this_method": false, "net_moment_μB_per_formula_unit": 0.0, "dimensions_of_bonding": 3, "is_polar": false, "nearest_neighbours_Å": {"Ti–Pd": 2.67, "Zr–Pd": 2.87}, "neighbours": {"Zr1": "8 Pd (2 at 2.90, 2 at 2.94 and 4 at 3.08 Å), 4 Zr (2 at 2.93 and 2 at 3.07 Å) and 2 Ti at 3.55 Å", "Zr2": "8 Pd (4 at 2.87, 2 at 2.88 and 2 at 2.89 Å), 4 Zr (2 at 3.07 and 2 at 3.58 Å) and 2 Ti at 3.25 Å", "Ti": "8 Pd (6 at 2.67 and 2 at 2.74 Å), 4 Zr (2 at 3.25 and 2 at 3.55 Å) and 2 Ti at 3.28 Å", "Pd1": "2 Ti at 2.74 Å, 6 Zr (4 at 2.87 and 2 at 2.94 Å) and 4 Pd at 3.18 Å", "Pd2": "3 Ti at 2.67 Å, 5 Pd (1 at 2.87, 2 at 3.08 and 2 at 3.18 Å) and 5 Zr at 2.88 to 3.08 Å"}, "lowest_mixture_of_other_formulas": [{"formula": "Zr7Pd10", "space_group": "Cmce", "share_of_atoms": 0.472, "formation_energy_eV_per_atom": -0.75, "structure_is_by_analogy": true}, {"formula": "ZrPd", "space_group": "Cmcm", "share_of_atoms": 0.278, "formation_energy_eV_per_atom": -0.68, "structure_is_from": "the Materials Project"}, {"formula": "Ti2Pd", "space_group": "I4/mmm", "share_of_atoms": 0.25, "formation_energy_eV_per_atom": -0.453, "structure_is_from": "the Materials Project"}], "energy_above_that_mixture_meV_per_atom": 81}, "notes_on_the_results": {"notes": ["The magnetic order is undecided, since the lowest states are too close to rank with confidence. DFT often gives a metal weak moments that the real one lacks, so this one's may not be real."]}, "run_times": {"relaxation_and_ground_state": ["The learned potential PET-MAD, first guess at the structure, which DFT may not use (12 atoms): 14 s on 4 vCPUs (AMD EPYC).", "r²SCAN single point, 5 runs (12 atoms): from 19 s (48 k-points, spin-polarised) to 43 s (160 k-points, spin-polarised, light settings) on 4 vCPUs, summing to 2.4 min.", "r²SCAN single point, 12 runs (spin-polarised): from 10 s (12 atoms, 240 k-points, light settings) to 2.1 min (24 atoms, 120 k-points, light settings) on 16 vCPUs, summing to 11 min.", "r²SCAN relaxation, 5 runs (spin-polarised): from 38 s (12 atoms, 192 k-points, 5 steps) to 2.7 min (24 atoms, 240 k-points, 4 steps) on 16 vCPUs (AMD EPYC), summing to 6.5 min.", "r²SCAN single point with band energies (12 atoms, 480 k-points, bands at 193 k-points, spin-polarised): 59 s on 16 vCPUs (AMD EPYC).", "Together these used 5.1 vCPU-hours."]}}